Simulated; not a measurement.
{"formula": "Y3Os8B6", "space_group": "Fmmm", "property": "orbital make-up of the electronic states", "method": {"name": "r²SCAN, with Löwdin's projections of the states", "program": "our DFT code", "known_error": "In our tests on 61 crystals, our DFT code and VASP agreed within 0.05 eV on a centre and 1 point on a share nine times in ten, but another choice of orbitals often changes a share by 10 to 60% of itself, and typically moves a centre by 0.1 eV, or by 0.3 for an early metal's d and 0.7 for a metal's p."}, "notes": ["Our DFT code projects the states on free atoms' orbitals, made orthogonal by Löwdin's method, and our own script averages over energy, so counts and shares are approximate.", "A shell's centre is the mean energy of the middle 80% of its filled states, over all its element's atoms, and its marks are the means around their 10% and 90% points. Its count includes its share of the bonds, so a formally empty shell has one too.", "Energies are from the Fermi level, and states are counted down to −12 eV, or −17 for Y 4d and B 2p. A shell may have gaps between its marks, so its centre is a mean and needn't be a level. Weight in a distant band can pull a mark far out, and the centre too.", "Densities of states are of both spins, and are converged to about 5%, except beside narrow peaks and in dips. Those at the Fermi level are averaged over about 0.1 eV, so beside a steep edge they take in its tail.", "The rest of the states lies in shells that aren't named, such as most elements' outer s, or in no orbital, as between the atoms. Most metals' empty p shells aren't projected on, so their neighbours' counts and shares take in part of that weight.", "The d shell of Y is wide enough to take in part of the neighbours' states, so its weight in the filled states and at the Fermi level can be too high.", "These states are calculated without spin–orbit coupling, which would split Os 5d."], "structure": {"cell": {"a": 5.497, "b": 9.509, "c": 17.643}, "sites": [["Y", "4a", 0, 0, 0], ["Y", "8i", 0, 0, 0.179], ["Os", "8f", 0.25, 0.25, 0.25], ["Os", "8i", 0, 0, 0.4202], ["Os", "16j", 0.25, 0.25, 0.09], ["B", "8h", 0, 0.318, 0], ["B", "16m", 0, 0.1509, 0.3252]], "relaxed_in": "r²SCAN", "starting_structure": "a calculated one from the Materials Project"}, "values": {"filled_shells": {"Y 4d": {"electrons_per_atom": 2.0, "centre_eV": -2.75, "lower_mark_eV": -7.1, "upper_mark_eV": -0.6}, "Os 5d": {"electrons_per_atom": 6.9, "centre_eV": -3.1, "lower_mark_eV": -6.5, "upper_mark_eV": -0.6}, "B 2p": {"electrons_per_atom": 2.5, "centre_eV": -4.25, "lower_mark_eV": -7.0, "upper_mark_eV": -1.4}}, "states_at_the_fermi_level_per_eV_per_atom": 0.63, "mean_states_per_eV_per_atom_in_ranges_from_the_fermi_level": {"−1.5 to 0 eV": 0.77, "−0.3 to 0 eV": 0.67, "0 to 0.3 eV": 0.52, "0 to 1.5 eV": 0.34}, "shares_at_the_fermi_level_percent": {"Os 5d": 79, "B 2p": 9, "Y 4d": 8, "the rest": 5}, "states_at_the_fermi_level_per_eV_per_atom_of_its_element": {"Y 4d": 0.29, "Os 5d": 1.05, "B 2p": 0.15}}, "ground_state": {"method": "r²SCAN", "program": "our DFT code", "energy_above_hull_meV_per_atom": 60, "magnetic_order": "none"}, "notes_on_the_results": {"notes": ["Within 1.5 eV of the Fermi level the density of states, per eV and atom and averaged over about 0.1 eV, is highest (0.93) at −1.10 eV. Within 1.5 eV of the Fermi level it is lowest (0.16) at +1.30 eV."]}, "run_times": {"this_property": ["Our DFT code, r²SCAN single point with density of states (17 atoms, 8×8×8 k-mesh, 14×14×14 k-mesh for the density of states): 79 s on 16 vCPUs (AMD EPYC)."]}}